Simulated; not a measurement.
{"formula": "Na3PuBr7", "space_group": "Cm", "property": "magnetic ground state among collinear orders", "method": {"name": "r²SCAN+rVV10", "program": "dft", "known_error": "On compounds of Ce, Yb and the actinides in our tests, it told rightly whether a magnet has a net moment or is an antiferromagnet in 29 of 41, and gave moments to 30 of 43 that have no magnetic order."}, "notes": ["The moments are spins alone, and a site's is that within a sphere whose radius is about 0.4 of its atom's shortest bond.", "A label such as Br2 counts that element's sites, in the structure's order.", "The values with spin–orbit coupling rest on a further run, with no atom moved and the spins started along c. All the others leave it out. A small change in an actinide's spin doesn't show that the coupling matters little.", "A partly filled 5f shell has several states in r²SCAN, and a calculation can end in one that is up to 0.1 eV per atom above the lowest, with another gap and another ranking of the magnetic orders.", "The moments on plutonium are the spins alone, without the orbital moment, which opposes the spin and is usually as large or larger. The real moments on plutonium, and their order, may be quite different, or they may vanish.", "r²SCAN puts the filled 5f levels of plutonium too high and the empty ones too low, so the real gap may be much wider than r²SCAN's, as it was by 1.5 to 2 eV in our tests of three dioxides."], "caution": "Some of these results are doubtful; see the notes after them.", "values": {"magnetic_order": "ferromagnetic", "kind_of_order_is_decided_in_this_method": false, "net_moment_μB_per_formula_unit": 4.0, "magnetisation_T": 0.13, "site_moments_μB": {"Pu": 4.03, "Br2": -0.04, "Br3": -0.03, "Br4": -0.04, "Br5": -0.04}, "with_spin_orbit": {"sizes_of_spin_moments_μB": {"Pu": 3.82}, "net_spin_moment_μB_per_formula_unit": 3.86}, "without_it_on_the_same_k_points": {"sizes_of_spin_moments_μB": {"Pu": 4.03}, "net_spin_moment_μB_per_formula_unit": 4.0}, "list_of_orders": [{"order": "spins opposed in none of the Pu–Pu pairs at 7.05 Å and half at 7.18 Å", "energy_meV_per_magnetic_atom": 0.0}, {"order": "parallel spins", "energy_meV_per_magnetic_atom": 0}, {"order": "spins opposed in all of the Pu–Pu pairs at 7.05 Å and all at 7.18 Å", "energy_meV_per_magnetic_atom": 0.2}, {"order": "spins opposed in all of the Pu–Pu pairs at 7.05 Å and none at 7.18 Å", "energy_meV_per_magnetic_atom": 0.2}]}, "structure": {"cell": {"a": 10.082, "b": 10.232, "c": 7.052, "beta": 105.86}, "sites": [["Na", "2a", 0, 0, 0], ["Na", "4b", 0.0353, 0.2696, 0.5899], ["Pu", "2a", 0.5484, 0, 0.1081], ["Br", "2a", 0.056, 0, 0.6323], ["Br", "2a", 0.3871, 0, 0.3674], ["Br", "2a", 0.6944, 0, 0.8251], ["Br", "4b", 0.2141, 0.3121, 0.3309], ["Br", "4b", 0.3907, 0.1989, 0.894]], "relaxed_in": "r²SCAN+rVV10", "starting_structure": "a calculated one from the Alexandria database"}, "ground_state": {"method": "r²SCAN+rVV10", "program": "dft", "energy_above_hull_meV_per_atom": 71}, "notes_on_the_results": {"notes": ["By their coarse meshes of k-points, the list's energies can be several meV off.", "The crystal's relaxation moved far from the starting structure.", "The magnetic order is undecided, since the lowest states are too close to rank with confidence. One of them has opposed spins and no net moment, and the values are for another. The spins lie 7.1 Å or more apart and hardly couple, so they would be paramagnetic at all but the lowest temperatures.", "This is the lowest state found from ten collinear starts. The list's distances and energies, per Pu, are from rougher runs with fewer k-points, on the structure relaxed from parallel spins. With the full k-points, and relaxed only where that promised a gain, the best other state lies 0.3 meV per Pu higher. The gap depends on the order: in r²SCAN+rVV10 and on the same k-points, another state, with opposed spins and no net moment, has a gap that is 0.06 eV wider. The list leaves out further states, from +0.4 up."]}}